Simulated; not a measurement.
{"formula": "Rh2Ir9Pt", "space_group": "P4/mmm", "property": "orbital make-up of the electronic states", "method": {"name": "r²SCAN, with Löwdin's projections of the states", "program": "our DFT code", "known_error": "In our tests on 61 crystals, our DFT code and VASP agreed within 0.05 eV on a centre and 1 point on a share nine times in ten, but another choice of orbitals often changes a share by 10 to 60% of itself, and typically moves a centre by 0.1 eV, or by 0.3 for an early metal's d and 0.7 for a metal's p."}, "notes": ["Our DFT code projects the states on free atoms' orbitals, made orthogonal by Löwdin's method, and our own script averages over energy, so counts and shares are approximate.", "A shell's centre is the mean energy of the middle 80% of its filled states, over all its element's atoms, and its marks are the means around their 10% and 90% points. Its count includes its share of the bonds, so a formally empty shell has one too.", "Energies are from the Fermi level, and states are counted down to −12 eV. A shell may have gaps between its marks, so its centre is a mean and needn't be a level. Weight in a distant band can pull a mark far out, and the centre too.", "Densities of states are of both spins, and are converged to about 5%, except beside narrow peaks and in dips. Those at the Fermi level are averaged over about 0.1 eV, so beside a steep edge they take in its tail.", "The rest of the states lies in shells that aren't named, such as most elements' outer s, or in no orbital, as between the atoms. Most metals' empty p shells aren't projected on, so their neighbours' counts and shares take in part of that weight.", "These states are calculated without spin–orbit coupling, which would split Ir 5d and Pt 5d."], "structure": {"cell": {"a": 3.843, "c": 11.54}, "sites": [["Rh", "2g", 0, 0, 0.3336], ["Ir", "1c", 0.5, 0.5, 0], ["Ir", "2e", 0, 0.5, 0.5], ["Ir", "2h", 0.5, 0.5, 0.3344], ["Ir", "4i", 0, 0.5, 0.1696], ["Pt", "1a", 0, 0, 0]], "relaxed_in": "r²SCAN", "starting_structure": "a calculated one from the Alexandria database"}, "values": {"filled_shells": {"Rh 4d": {"electrons_per_atom": 8.1, "centre_eV": -3.65, "lower_mark_eV": -6.6, "upper_mark_eV": -1.0}, "Ir 5d": {"electrons_per_atom": 7.8, "centre_eV": -3.8, "lower_mark_eV": -6.8, "upper_mark_eV": -0.8}, "Pt 5d": {"electrons_per_atom": 8.8, "centre_eV": -4.62, "lower_mark_eV": -7.2, "upper_mark_eV": -1.5}}, "states_at_the_fermi_level_per_eV_per_atom": 1.07, "mean_states_per_eV_per_atom_in_ranges_from_the_fermi_level": {"−1.5 to 0 eV": 0.94, "−0.3 to 0 eV": 0.94, "0 to 0.3 eV": 1.14, "0 to 1.5 eV": 1.03}, "shares_at_the_fermi_level_percent": {"Ir 5d": 75, "Rh 4d": 15, "Pt 5d": 6, "the rest": 4}, "states_at_the_fermi_level_per_eV_per_atom_of_its_element": {"Rh 4d": 0.95, "Ir 5d": 1.07, "Pt 5d": 0.73}}, "ground_state": {"method": "r²SCAN", "program": "our DFT code", "energy_above_hull_meV_per_atom": 42, "magnetic_order": "none"}, "notes_on_the_results": {"notes": ["Within 1.5 eV of the Fermi level the density of states, per eV and atom and averaged over about 0.1 eV, is highest (1.47) at +0.50 eV. Within 1.5 eV of the Fermi level it is lowest (0.43) at the upper end of that range."]}, "run_times": {"this_property": ["Our DFT code, r²SCAN single point with density of states (12 atoms, 243 k-points, 1,734-point k-mesh for the density of states): 13 s on 16 vCPUs (AMD EPYC)."]}}